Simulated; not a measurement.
{"formula": "Ca3PbTe4", "space_group": "Pmmm", "property": "band gap", "method": {"name": "HSE06, without phonons or spin–orbit coupling, but for the values that name the coupling", "program": "dft", "known_error": "In our tests on 56 compounds of Tl, Pb or Bi, HSE06 without spin–orbit coupling missed the measured gap by 0.5 eV on average, and was usually too wide."}, "notes": ["The change that spin–orbit coupling makes to the gap is from HSE06 made self-consistent with it.", "In our tests on 16 gaps under 4 eV, HSE06 with the coupling was 0.2 eV narrower than measured on average, and it can be 1 eV narrower in an ionic crystal.", "Coordinates of k are in the reciprocal axes of the conventional cell."], "structure": {"cell": {"a": 4.517, "b": 6.392, "c": 9.057}, "sites": [["Ca", "1a", 0, 0, 0], ["Ca", "2t", 0.5, 0.5, 0.2489], ["Pb", "1c", 0, 0, 0.5], ["Te", "1e", 0, 0.5, 0], ["Te", "1g", 0, 0.5, 0.5], ["Te", "2s", 0.5, 0, 0.2445]], "relaxed_in": "r²SCAN+rVV10", "starting_structure": "a calculated one, made by putting other elements into a structure from the Materials Project or the Crystallography Open Database and relaxing it with the learned potential PET-OMat"}, "values": {"band_gap_eV": 2.14, "gap_type": "direct", "valence_top_at": "zone-boundary point k = (0.5, 0.5, 0)", "conduction_bottom_at": "zone-boundary point k = (0.5, 0.5, 0)", "least_direct_gap_eV": 2.14, "band_gap_with_spin_orbit_eV": 1.72, "least_direct_gap_with_spin_orbit_eV": 1.72}, "ground_state": {"method": "r²SCAN+rVV10", "program": "dft", "energy_above_hull_meV_per_atom": 12, "band_gap_eV": 1.94, "band_gap_with_spin_orbit_eV": 1.54, "magnetic_order": "none"}, "run_times": {"this_property": ["HSE06 single point with band energies, 2 runs (8 atoms, bands at 2 k-points): 6 s (18 k-points) and 14 s (32 k-points) on 16 vCPUs.", "HSE06+SOC single point with band energies (8 atoms, 18 k-points, bands at 2 k-points): 55 s on 16 vCPUs (AMD EPYC).", "Together these used 20 vCPU-minutes."]}}